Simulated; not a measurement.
{"formula": "Mg3(BO3)2", "space_group": "R-3c", "property": "band gap under pressure", "method": {"name": "r²SCAN, from cells of slightly less and more volume with the shape and atoms relaxed, at 0 K", "program": "dft", "known_error": "In our tests of r²SCAN on nine mostly stiff crystals without moments, the gap's dE/d ln V was on average 1.0 eV from the measured one and its dE/dP 7 meV per GPa, though a soft crystal's error per GPa can be many times that."}, "notes": ["The remaining notes are on the crystal's structure and ground state.", "The gap in r²SCAN is typically 20 to 30% too narrow, by our tests."], "caution": "Some of these results are doubtful; see the notes after them.", "structure": {"cell": {"a": 8.016, "c": 10.94}, "sites": [["Mg", "18e", 0.3523, 0, 0.25], ["B", "12c", 0, 0, 0.1207], ["O", "36f", 0.0188, 0.1791, 0.3833]], "relaxed_in": "r²SCAN", "starting_structure": "a guess, made by putting other elements into another crystal's structure, and relaxing or resizing it with learned potentials"}, "values": {"gap_slope_with_pressure_meV_per_GPa": 72.9, "gap_slope_with_log_volume_eV": -7.45, "least_direct_gap_slope_with_log_volume_eV": -7.45, "hydrostatic_bulk_modulus_GPa": 102}, "ground_state": {"method": "r²SCAN", "program": "dft", "energy_above_hull_meV_per_atom": 172, "band_gap_eV": 4.95, "magnetic_order": "none"}, "notes_on_the_results": {"notes": ["With 2% less and more volume (steps of 0.02 in ln V), and the shape and atoms relaxed, the pressure changes by +2.18 and −1.91 GPa, which is a bulk modulus of 102 GPa. Each 1% of volume changes a by 0.20% and c by 0.60%.", "The r²SCAN gap changes by +147 meV when squeezed and by −151 meV when stretched, so dE/d ln V is −7.45 eV and dE/dP is 72.9 meV per GPa.", "The gap stays direct, so the least direct gap has nearly the same slope.", "A small strain leads to a lower energy, so the structure may be unstable, and these results are for it with its symmetry kept.", "The remaining notes are on the crystal's structure and ground state.", "The crystal lies 172 meV per atom above another structure of this formula, a measured one (COD 9011448) in space group Pnnm."]}, "run_times": {"this_property": ["r²SCAN relaxation in a fixed cell, 5 runs (22 atoms, 200 k-points): from 8 s (1 step) to 25 s (5 steps) on 16 vCPUs (Intel Xeon), summing to 81 s.", "r²SCAN single point with band energies, 3 runs (22 atoms, bands at 27 k-points): from 15 s (50 k-points) to 16 s (54 k-points) on 4 vCPUs (Intel Xeon), summing to 47 s.", "Together these used 25 vCPU-minutes."]}}